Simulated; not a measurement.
{"formula": "MgRh2B2", "space_group": "Fddd", "property": "relaxed structure and formation energy", "method": {"name": "r²SCAN", "program": "dft", "known_error": "On alloys and other crystals with few anions or none in our tests, it missed measured formation enthalpies by 0.05 eV per atom and volumes by 1.5% on average. Its competing phases and elements may have used any of our builds. Put on one zero, their energies agreed within 0.13 meV per atom in nine of ten, but about one magnetic run in fifty ended in another state."}, "notes": ["The hull is built from a list of measured and predicted phases of these elements, in the same method. Most of those were relaxed by a learned potential and then loosely by DFT, which in a few left the potential's cell as it was.", "In our tests the cohesive energies of 22 transition metals missed by 0.4 eV per atom on average, and a compound carries its elements' errors in proportion.", "The states at the Fermi level are averaged over about 0.1 eV.", "The formation energy is relative to hcp Mg, fcc Rh and α-rhombohedral B."], "values": {"formation_energy_eV_per_atom": -0.43, "energy_above_hull_meV_per_atom": 62, "cohesive_energy_eV_per_atom": 5.43, "band_gap_eV": 0.0, "states_at_fermi_level_per_eV_per_atom": 0.06, "unenhanced_sommerfeld_coefficient_mJ_per_K2_per_mol_of_atoms": 0.14, "density_g_per_cm3": 6.26, "volume_Å3_per_atom": 13.35, "magnetic_order": "none", "dimensions_of_bonding": 3, "is_polar": false, "nearest_neighbours_Å": {"Rh–B": 2.03, "Mg–B": 2.95}, "neighbours": {"Mg": "10 B (2 at 2.95, 4 at 3.10 and 4 at 3.13 Å) and 8 Rh (4 at 2.97 and 4 at 2.99 Å)", "Rh": "4 B (2 at 2.03 and 2 at 2.13 Å), 3 Rh (2 at 2.64 and 1 at 2.75 Å) and 4 Mg (2 at 2.97 and 2 at 2.99 Å)", "B": "4 Rh (2 at 2.03 and 2 at 2.13 Å) and 5 Mg (1 at 2.95, 2 at 3.10 and 2 at 3.13 Å)"}, "shortest_distances_of_other_pairs_Å": {"Mg–Mg": 3.82}, "lowest_mixture_of_other_formulas": [{"formula": "Mg5Rh8B4", "space_group": "Cmmm", "share_of_atoms": 0.61, "formation_energy_eV_per_atom": -0.604, "structure_is_by_analogy": true}, {"formula": "RhB", "space_group": "P6_3/mmc", "share_of_atoms": 0.226, "formation_energy_eV_per_atom": -0.435, "structure_is_from": "the Materials Project"}, {"formula": "MgB7", "space_group": "Imma", "share_of_atoms": 0.164, "formation_energy_eV_per_atom": -0.16, "structure_is_from": "the Materials Project"}], "energy_above_that_mixture_meV_per_atom": 62}, "structure": {"origin_choice": 2, "cell": {"a": 5.277, "b": 9.154, "c": 11.06}, "sites": [["Mg", "8a", 0.125, 0.125, 0.125], ["Rh", "16g", 0.125, 0.125, 0.5009], ["B", "16f", 0.125, 0.4477, 0.125]], "relaxed_in": "r²SCAN", "before_relaxation": {"source": "a guess, made by putting other elements into another crystal's structure, and relaxing or resizing it with learned potentials", "space_group": "Fddd", "origin_choice": 2, "cell": {"a": 5.408, "b": 9.048, "c": 10.925}, "sites": [["Mg", "8a", 0.125, 0.125, 0.125], ["Rh", "16g", 0.125, 0.125, 0.4997], ["B", "16f", 0.125, 0.4452, 0.125]]}}, "notes_on_the_results": {"notes": ["DFT reaches this structure both by itself and after a learned potential has taken the relaxation's first steps. No distortion of lower symmetry was looked for, except any that an order of spins or orbitals brings, so the crystal may be unstable against one.", "Another structure of this formula, one built by analogy with a form of BaRh₂B₂, in space group I4/mmm, lies 61 meV per atom below the crystal. That structure has a formation energy of −0.491 eV per atom and 11.6 Å³ per atom, and is listed with 5 atoms in its primitive cell. On its own mesh of k-points, that structure's gap is zero in r²SCAN.", "The relaxed crystal is itself among the listed phases, one built by analogy with a form of CaRh₂B₂.", "No lower state came from starting with parallel spins.", "It has no gap, as the valence and conduction bands overlap, by at least 0.51 eV."]}, "run_times": {"relaxation_and_ground_state": ["The learned potential PET-MAD, first guess at the structure, which DFT may not use (10 atoms): 13 s on 4 vCPUs (AMD EPYC).", "r²SCAN single point, 6 runs (10 atoms): from 12 s (240 k-points, light settings) to 25 s (675 k-points) on 4 vCPUs (Intel Xeon), summing to 1.8 min.", "r²SCAN relaxation, 2 runs (10 atoms): 6 s (7×7×7 k-mesh, 3 steps) and 8 s (288 k-points, 9 steps) on 16 vCPUs (AMD EPYC).", "r²SCAN relaxation (10 atoms, 5×5×5 k-mesh, 5 steps): 15 s on 4 vCPUs (Intel Xeon).", "r²SCAN single point with band energies, 2 runs (10 atoms, 360 k-points): 12 s (bands at 298 k-points) and 15 s (bands at 890 k-points) on 16 vCPUs (Intel Xeon).", "r²SCAN single point with band energies, 2 runs (10 atoms, 360 k-points): 18 s (bands at 26 k-points) and 19 s (bands at 22 k-points) on 4 vCPUs (Intel Xeon).", "Together these used 23 vCPU-minutes."]}}